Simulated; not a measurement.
{"step": "CHCNH* → CHCN* + H*", "face": "CoSi₂(110)", "about": "Part of a network of reactions for the thermal atomic layer deposition of CoSi2 on itself. The slab was cut from the crystal at rev-vdW-DF2's lattice (a = 5.349 Å), and is 7.6 Å thick, with its lowest 60% of atoms held and Co and Si outermost. In rev-vdW-DF2 its surface energy is 16% above that of the lowest face that was tried, (111), at chemical potentials midway between those of the film's equilibria with its two neighbouring solids. In rev-vdW-DF2's tests of this slab with Cl, CO and an adatom, a finer k-mesh than the energies' moved an energy of adsorption by up to 0.03 eV (1.8%), a wider cell (where the site was the same) by 0.02 eV (1.3%), and more held layers by 0.03 eV (1.8%), where the percentages are of those energies' mean size.", "method": "Plane-wave PAW DFT in our DFT code. rev-vdW-DF2 made the structures and vibrations, from starts that learned potentials proposed, and r²SCAN+rVV10, optB88-vdW and RPBE are single points on those structures. optB88-vdW is close kin to rev-vdW-DF2, so their agreement shows little, and RPBE has no dispersion, so it binds large fragments too weakly. A star marks what is adsorbed. Each fragment is alone in its cell on a clean face, where a film that grows is crowded and rough. Energies are electronic, with no zero-point energy unless they say so. The slab is Co30Si60, with its lowest 54 atoms held, in a cell of 1.21 nm² by 22.5 Å, with a dipole correction. Its k-mesh is 2×2 shifted for structures and 3×3 shifted for energies, which are extrapolated from a Gaussian smearing of 0.2 eV. Each energy had a search for lower electronic states. rev-vdW-DF2's also tested for a magnet, and the other methods have spin only where it found one. Wavenumbers are with the slab held still, so by the reduced mass the stretch of a bond to one of its atoms is too low, by up to about half where that atom is much the lighter. Reactants and products are each at their lowest found, and apart, from runs that aren't among those timed here. Atoms count as bonded within 1.22 times the sum of their covalent radii plus 0.1 Å, and hollows of different stacking aren't told apart.", "search": "The learned potential PET-MAD began 18 scans and 40 guesses with the bonds half made, and refined the lowest, which it also tried at 24 other places. Another learned potential climbed from 32 copies of the lowest tops. DFT tried 4 of the lowest paths, and a lower one may exist. Moves between sites and conformers are taken to be faster than the step. One calculator jumped between all these structures, which is the likely cause of any warning on its trajectory's energy.", "known_errors": ["Against 15 barriers of small molecules on Ru, Rh, Ir and NiAl, derived from measurements (three are those of functionals that match molecular beams, one of them RPBE), the mean absolute error was 0.41 eV (46% of the mean size) in rev-vdW-DF2, 0.50 (55%) in r²SCAN+rVV10, 0.35 (39%) in optB88-vdW and 0.16 (18%) in RPBE. On average rev-vdW-DF2 put the 7 from the gas 0.56 eV (77%) too low, the 5 splittings on the surface 0.29 eV (31%) too low and the 3 recombinations 0.28 eV (22%) too high. In rev-vdW-DF2, 29 differences between them of over 0.2 eV (0.87 on average) were 58% off, and 86% had the right sign. So rev-vdW-DF2 missed our pass mark (0.2 eV and 25%, with differences under 50% off and 85% right in sign). RPBE met it. Trends between faces are barely tested. No measured case had a halogen, a precursor or a large ligand, or was on Mo or a silicide.", "A random 162 steps were searched again on PET-MAD alone, about three times as hard and from another seed. In rev-vdW-DF2 its top was over 0.1 eV lower (about 14% of a typical barrier) in 24, and that much higher in 11. Only 10 of the lower ones were converged saddles that lead to the products, and those were at most 0.5 eV lower.", "As a test of the program alone, VASP made r²SCAN+rVV10 single points on the same structures for 1099 steps of smaller fragments without spin. Its barriers differed from our DFT code's by a mean 0.004 eV (0.6% of their mean size), and by at most 0.03."], "outcome": "The top is a saddle that was converged on DFT's forces, with a negative curvature along its mode. DFT relaxations from its two sides gave the structures before and after it. Those could stop at 0.05 eV/Å, so either may be a shelf and no true minimum.", "top_above_the_reactants_eV": {"rev-vdW-DF2": 0.92, "r²SCAN+rVV10": 0.93, "optB88-vdW": 1.0, "RPBE": 1.11, "range": "0.19 eV, 19% of their mean size (0.08 eV without RPBE)"}, "reaction_energy_eV": {"rev-vdW-DF2": -0.01, "r²SCAN+rVV10": -0.18, "optB88-vdW": 0.0, "RPBE": 0.16, "range": "0.34 eV, of values near zero (0.18 eV without RPBE)", "signs": "differ, but only by RPBE's"}, "rates": {"about": "By transition-state theory, at kT/h over the highest in free energy of the top and the two sides, with no tunnelling, diffusion or count of equivalent paths. Where two fragments meet, a constant is per site, and is to be multiplied by both coverages. The adsorbate's atoms vibrate harmonically on a rigid slab, with imaginary modes and those under 50 cm⁻¹ raised to that, which understates the entropy of what is loosely bound.", "°C": [200, 300, 400], "forward": {"rev-vdW-DF2_zero_point_change_to_the_top_eV": -0.21, "rev-vdW-DF2_prefactor_over_the_top_at_300_°C_per_s": "8.6e+12", "log10_rate_constant_per_s": {"rev-vdW-DF2": [5.3, 6.7, 7.7], "r²SCAN+rVV10": [5.2, 6.6, 7.6], "optB88-vdW": [4.5, 6.0, 7.1], "RPBE": [3.3, 5.0, 6.2], "range": [2.0, 1.7, 1.5], "range_without_RPBE": [0.8, 0.7, 0.6]}}, "backward": {"rev-vdW-DF2_zero_point_change_to_the_top_eV": -0.07, "rev-vdW-DF2_prefactor_over_the_top_at_300_°C_per_s": "5.1e+12", "log10_rate_constant_per_s": {"rev-vdW-DF2": [3.6, 5.2, 6.3], "r²SCAN+rVV10": [1.7, 3.6, 5.0], "optB88-vdW": [2.8, 4.6, 5.8], "RPBE": [3.4, 5.1, 6.2], "range": [1.9, 1.6, 1.3], "range_without_RPBE": [1.9, 1.6, 1.3]}}}, "in_rev-vdW-DF2": {"apart": {"CHCNH*": "C to 1 Co and 1 Si (×2); N to 1 Si", "CHCN*": "C to 1 Co and 1 Si; N to 1 Co and 1 Si", "H*": "H to 1 Co and 1 Si"}, "along_the_path": {"before": {"eV_against_the_top_on_the_structures_mesh": -0.73, "parting_N4–H5_Å": 1.03, "bonded": "C to 1 Co and 1 Si (×2); N to 1 Si"}, "top": {"eV_against_the_top_on_the_structures_mesh": 0.0, "parting_N4–H5_Å": 1.45, "bonded": "C to 1 Co and 1 Si (×2); N to 1 Si; H to 1 Co"}, "after": {"eV_against_the_top_on_the_structures_mesh": -0.66, "parting_N4–H5_Å": 2.46, "bonded": "C to 1 Co and 1 Si; N to 1 Si; H to 1 Co and 1 Si"}}, "at_the_top": {"bonds_to_the_slab_Å": {"C1–Si(s)": [1.88], "C1–Co(s)": [2.01], "C3–Co(s)": [2.2], "C3–Si(s)": [2.21], "N4–Si(s)": [1.86], "H5–Co(s)": [1.78]}, "own_bonds_Å": {"C1–H2": 1.09, "C1–C3": 1.42, "C3–N4": 1.29}, "bader_charge_e": -1.77, "bader_charges_e": {"C1": -0.79, "H2": 0.09, "C3": 0.27, "N4": -1.34, "H5": 0.0}, "work_function_eV": {"clean": 5.09, "with_it": 4.91}, "d_band_centre_of_the_bonded_atoms_when_clean_eV": -1.17, "largest_move_of_a_slab_atom_Å": 0.22, "wavenumbers_cm-1": "1159i 234 267 288 375 466 559 587 669 853 955 1038 1061 1486 3049", "structure_Å": "C1 0.00 0.00 1.49; H2 -0.50 0.07 2.46; C3 1.05 -0.91 1.22; N4 2.34 -0.85 1.24; H5 2.77 0.53 1.05; Co(s) -0.82 -1.19 0.09; Si(s) -0.31 1.24 0.11; Si(s) 0.89 -2.64 -0.15; Si(s) 3.48 -1.58 -0.04; Co(s) 4.16 0.72 -0.04"}}, "run_times": ["a search for a fragment's poses with the learned potential PET-MAD (95 atoms): 962 s on 16 vCPUs (Intel Xeon).", "a search for a step's saddles with the learned potential PET-MAD (95 atoms): 1,312 s on 16 vCPUs (Intel Xeon).", "rev-vdW-DF2 search for a saddle and its ends in our DFT code, with the learned potential PET-MAD choosing the steps, 2 runs (95 atoms): 427 to 772 s each on 16 vCPUs (AMD EPYC).", "rev-vdW-DF2 relaxation of a slab in our DFT code (90 atoms): 25 s on 16 vCPUs (AMD EPYC).", "rev-vdW-DF2 single point on a slab in our DFT code, with a search for lower electronic states, 3 runs (90 to 95 atoms): 28 to 507 s each on 16 vCPUs (AMD EPYC, Intel Xeon).", "r²SCAN+rVV10 single point on a slab in our DFT code, with a search for lower electronic states, 2 runs (90 to 95 atoms): 234 to 270 s each on 16 vCPUs (Intel Xeon).", "optB88-vdW single point on a slab in our DFT code, with a search for lower electronic states, 2 runs (90 to 95 atoms): 46 to 49 s each on 16 vCPUs (AMD EPYC, Intel Xeon).", "RPBE single point on a slab in our DFT code, with a search for lower electronic states, 2 runs (90 to 95 atoms): 50 to 112 s each on 16 vCPUs (Intel Xeon).", "searches for saddles and their ends with a learned potential, and not DFT (95 atoms): 17 s on one shared H100.", "rev-vdW-DF2 force constants of an adsorbate by finite differences in our DFT code (95 atoms): 854 s on 16 vCPUs (AMD EPYC)."]}